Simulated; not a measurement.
{"formula": "Sr2ZnS3", "space_group": "Pnma", "property": "point defect", "of": {"defect": "La on Sr's site", "site": ["Sr", "4c", 0.0804, 0.25, 0.2149]}, "method": {"name": "HSE06 supercell at one k-point, with the atoms held where r²SCAN left them after a search in PBEsol, and corrected for its size", "program": "VASP 6.6.1, with our DFT code for the band gap and the permittivities, and pydefect 0.10.1 for the correction"}, "notes": ["Charges from +1 to −1 were calculated, in a supercell of 96 atoms whose images lie 11.8 Å apart. There, at one mean-value k-point, away from Γ, VASP relaxed eleven defect structures with PBEsol, and then, with r²SCAN, the best at each charge that the defect held. A relaxation stops, often at its first step in the second functional, once it is predicted to gain under 4 meV more in the first or 8 meV in the second, and that gain is counted. One that runs out of steps may have up to 50 meV left. The size correction (after Kumagai and Oba) uses a static permittivity of 11.5 to 12.2 by axis. Of two sites it is on the one that is lowest at a charge of +1, by 0.16 eV in PBEsol. Its other charges were started only there, and on another site its levels may differ.", "Only the nearest neighbours are listed, so longer bonds may be left out.", "The remaining notes are on the crystal's structure and ground state.", "The gap in r²SCAN is typically 20 to 30% too narrow, by our tests."], "caution": "Some of these results are doubtful; see the notes after them.", "values": {"host_band_gap_eV": 3.38, "stable_charges": null, "transition_levels": [{"charges": "+1/0", "above_valence_band_eV": null, "below_conduction_band_eV": null}]}, "structure": {"cell": {"a": 8.481, "b": 4.072, "c": 16.438}, "sites": [["Sr", "4c", 0.0804, 0.25, 0.2149], ["Sr", "4c", 0.2424, 0.25, 0.9579], ["Zn", "4c", 0.128, 0.25, 0.6338], ["S", "4c", 0.0061, 0.25, 0.4006], ["S", "4c", 0.1812, 0.25, 0.7737], ["S", "4c", 0.3737, 0.25, 0.5719]], "relaxed_in": "r²SCAN", "starting_structure": "a calculated one from the Materials Project"}, "ground_state": {"method": "r²SCAN", "program": "our DFT code", "energy_above_hull_meV_per_atom": 36, "magnetic_order": "none"}, "notes_on_the_results": {"notes": ["VASP then ran HSE06 on three of the defect's structures and on the perfect cell, with the atoms held. Those are the states that were stable in r²SCAN or might become so, with any other spin that lay lowest in PBEsol but that neither of the two could hold, and the hybrid hasn't tested any other charge. The valence-band top is the perfect cell's highest level, moved by r²SCAN's step from its k-point to the true top, and the gap of 3.4 eV is HSE06's by our DFT code.", "The study in r²SCAN has these doubts. At a charge of 0 the electron settles on La, whose empty 4f levels r²SCAN puts too low, so that charge's energy and levels aren't settled. The hybrid ran only on its structures, so a level beside a charge of 0 isn't settled here either.", "As the Fermi level rises through the gap, the defect's charge seems to go from +1 to 0. (+1/0) isn't settled: at a charge of 0, the study in r²SCAN, with self-interaction taken out, traps its electron, and the hybrid binds it less than that study does, and by under 0.6 eV if at all, on a structure from that study. It isn't known whether the defect can turn negative.", "Counting from the valence-band top, the study from r²SCAN's energies, in the same gap, has (+1/0) at 3.03 eV. That study's energy at a charge of 0 isn't plain r²SCAN's, whose self-interaction tends to spread a carrier. The trapped electron's energy is taken from its orbital, as calculated in the same structure without that carrier. Not all of that study's levels are settled.", "At a charge of +1, it has 7 S at 2.96 to 3.06 Å and 4 Zn at 3.47 to 3.70 Å, where Sr had 7 S at 3.02 to 3.13 Å and 4 Zn at 3.47 to 3.67 Å.", "With self-interaction taken out, the study in r²SCAN traps an electron 0.35 eV from the conduction-band bottom, at a charge of 0. Methods can differ by half an eV or more on such a carrier, even on one structure.", "Where La has a partly filled d or f shell, its levels are less sure, since its structures and spins come from semilocal functionals, and a hybrid too can misplace such a shell. At a charge of −1 the extra electrons spread widely from each of the search's usual starting structures that settled in PBEsol, whose conduction band lies too low. So four distorted starting structures were relaxed again at a k-point where that band lies 0.47 eV higher. None gave a settled structure with those electrons localised in the gap. A DX centre isn't ruled out.", "These further numbers aren't settled. A state at a charge of 0 isn't counted, since a carrier is bound less than in r²SCAN with its self-interaction taken out. If it is counted, then by HSE06's own states, at +1 and 0, (+1/0) lies 0.17 eV below the conduction-band bottom.", "No starting structure put a second electron into the first one's distortion, so a state with two may lie lower than any here, which would deepen its level or add one.", "HSE06 often makes so wide a gap too narrow, by a few tenths of an eV or, in the widest, by over 2 eV, so levels may lie further from one edge or both than is given, and one just inside the true gap may be missed."], "on_the_method": {"known_error": "Twenty donors' levels were 0.13 eV from measured ones on average, but the eight deeper than 0.1 eV were 0.3 off and the worst 1.2."}}, "run_times": {"this_property": ["Our DFT code, r²SCAN single point (24 atoms, 16 k-points): 11 s on 4 vCPUs (AMD EPYC 9R45).", "Our DFT code, HSE06 single point (24 atoms, 24 k-points): 1.8 min on 32 vCPUs (AMD EPYC).", "Our DFT code, r²SCAN single point with band energies (24 atoms, 32 k-points, bands at 4 k-points): 33 s on 4 vCPUs (AMD EPYC).", "Our DFT code, r²SCAN DFPT Γ-point phonons, permittivity and Born charges with their ground state (24 atoms, 30 k-points, further k-points of its own for the field's response): 2.3 min on 16 vCPUs (AMD EPYC).", "pydefect, finite-size charge corrections, 20 runs: 2 to 5 s each on 4 vCPUs, summing to 56 s.", "Its runs, timed or not, include those on the perfect crystal, and the semilocal search for the defect's structures."]}}